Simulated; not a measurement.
{"formula": "Rb3NiO2", "space_group": "P4_2/mnm", "property": "electric field gradients and quadrupole couplings", "method": {"name": "r²SCAN+rVV10", "program": "our DFT code", "known_error": "In our tests on 74 crystals, none a known magnet or with a U, 83 quadrupole couplings lay typically 10% from the measured ones, but small ones can be far off, and in four salts with nearly degenerate d orbitals Fe's Mössbauer splittings were mostly 1.6 to 3 times too large."}, "notes": ["The gradients are for atoms at rest. Vzz is the tensor's principal value of largest size. A coupling is the size of eQVzz/h, for the isotope's tabulated quadrupole moment Q (Stone, IAEA, INDC(NDS)-0833, 2021). A site's number counts its element's sites in the structure's order.", "The gradient at Ni is less sure than the known error says. In our repeats of gradients over 0.3 × 10²¹ V/m² that passed our other checks, our DFT code's and VASP's sizes differed by over a quarter at 17 of 48 sites of Ni and 12 of 44 of Ir, against 4% of all others.", "The gradients are those of the magnetic state, whose order, uneven filling of the orbitals or slight distortion can give a site a gradient or an asymmetry that the structure's symmetry forbids. Where it makes a site's atoms differ, the largest is given. An NQR line leaves out the hyperfine field of that order, which would split it.", "The remaining notes are on the crystal's structure and ground state.", "Without a U, the gap in r²SCAN+rVV10 of a compound with moments on an open d shell can be several times too narrow.", "r²SCAN+rVV10 can choose the wrong magnetic order, or give one to a crystal that really has none."], "caution": "Some of these results are doubtful; see the notes after them.", "values": {"sites": {"Rb1": {"Vzz_1e21_V_per_m2": -15.8, "asymmetry": 0.49, "Vzz_axis": "at right angles to c (towards a neighbouring O)", "isotope": "87Rb", "quadrupole_coupling_size_MHz": 50.9, "highest_NQR_line_MHz": 26.4}, "Rb2": {"Vzz_1e21_V_per_m2": -0.24, "asymmetry": 0.0, "Vzz_axis": "along c", "isotope": "87Rb", "quadrupole_coupling_size_MHz": 0.779, "highest_NQR_line_MHz": 0.389}, "Ni": {"Vzz_1e21_V_per_m2": 16.2, "asymmetry": 0.99, "isotope": "61Ni", "quadrupole_coupling_size_MHz": 63.5, "highest_NQR_line_MHz": 36.5}, "O": {"Vzz_1e21_V_per_m2": -4.24, "asymmetry": 0.29, "isotope": "17O", "quadrupole_coupling_size_MHz": 2.63, "highest_NQR_line_MHz": 0.775}}}, "structure": {"cell": {"a": 6.265, "c": 7.146}, "sites": [["Rb", "2a", 0, 0, 0], ["Rb", "4d", 0, 0.5, 0.25], ["Ni", "2b", 0, 0, 0.5], ["O", "4f", 0.3023, 0.3023, 0]], "relaxed_in": "r²SCAN+rVV10", "starting_structure": "a calculated one from the Materials Project"}, "ground_state": {"method": "r²SCAN+rVV10", "program": "our DFT code", "energy_above_hull_meV_per_atom": 0, "magnetic_order": "ferromagnetic", "kind_of_order_is_decided_in_this_method": false}, "notes_on_the_results": {"notes": ["Where the asymmetry is near 1, Vzz's sign and axis say little.", "The remaining notes are on the crystal's structure and ground state.", "The magnetic order is undecided, since the lowest states are too close to rank with confidence.", "The gap depends on the order: in r²SCAN+rVV10 and on the same k-points, another state, with opposed spins and no net moment, has a gap that is 0.15 eV wider."]}, "run_times": {"this_property": ["Our DFT code, r²SCAN+rVV10 single point with electric field gradients (12 atoms, 150 k-points, spin-polarised): 13 s on 16 vCPUs (AMD EPYC)."]}}